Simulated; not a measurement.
{"formula": "BaSi2O2N2", "space_group": "Cmc2_1", "property": "large polarons", "method": {"name": "r²SCAN, by Fröhlich's model and Feynman's solution of it, from the band masses, the Born charges and the vibrations at Γ", "program": "dft", "known_error": "In our tests on six simple semiconductors and halides, the electrons' coupling lay within 20% of the value that follows from measurements in five (listed by Devreese, arXiv:cond-mat/0004497) and was half of it in CuCl (whose measured phonon we took from memory), and holes, edges of d or f bands and compounds of Pb, Bi or Po weren't tested."}, "notes": ["Masses are in electron masses, at the polar phonons' energy from each band edge, and α is the Fröhlich coupling. The model leaves out short-range forces, which can trap a carrier whatever its α.", "Here k is in the reciprocal vectors of the cell that is given.", "The remaining notes are on the crystal's structure and ground state.", "The gap in r²SCAN is typically 20 to 30% too narrow, by our tests."], "caution": "Some of these results are doubtful; see the notes after them.", "structure": {"cell": {"a": 14.407, "b": 5.333, "c": 4.834}, "sites": [["Ba", "4a", 0, 0.2442, 0], ["Si", "8b", 0.1999, 0.3386, 0.4469], ["O", "8b", 0.0932, 0.2618, 0.5014], ["N", "8b", 0.2207, 0.3676, 0.0927]], "relaxed_in": "r²SCAN", "starting_structure": "a calculated one from the Alexandria database"}, "values": {"electron_frohlich_coupling": 4.07, "electron_polaron_binding_meV": 181, "electron_polaron_mass_m_e": null, "hole_frohlich_coupling": 6.67, "hole_polaron_binding_meV": null, "hole_polaron_mass_m_e": null, "mean_longitudinal_polar_phonon_meV": 41}, "ground_state": {"method": "r²SCAN", "program": "dft", "energy_above_hull_meV_per_atom": 0, "magnetic_order": "none"}, "notes_on_the_results": {"notes": ["ε∞ is 3.59 and ε₀ is 19.2, and 1/ε∞ − 1/ε₀, as a mean over directions, is 0.218. The longitudinal polar modes that screen most lie between 10 and 132 meV. One mean stands for them only roughly.", "Electrons, at Γ: the conductivity mass is 0.67, and α uses ⟨√m⟩² = 0.88. Summed over the polar modes, α is 4.07, and with a mean phonon of 42 meV the length √(ħ/2mω) is 10.2 Å. The polaron is bound by 181 meV, and its mass is 2.8. With the band's anisotropy, the coupling adds to the polaron's mass, to first order, as α = 5.52 would in a round band. By direction and band, the masses run from about 0.45 to 18 or more, so one mass stands for them only roughly. The polaron's mass counts as no value, since at so strong a coupling it rises steeply with any error in α, and the carrier may trap itself. At the zone-boundary point k = (1, 0, 0) the conduction bands are within 0.04 eV of this edge, which a parabola with that conductivity mass wouldn't be, so the electrons' values are rough.", "Holes, at the zone-boundary point k = (1, 0, 0): the conductivity mass is 2.5, and α uses ⟨√m⟩² = 2.2. Summed over the polar modes, α is 6.67, and with a mean phonon of 41 meV the length √(ħ/2mω) is 6.5 Å. The polaron is bound by 314 meV, and its mass is 27. The polaron's binding and mass count as no value, since so strongly coupled a carrier may well trap itself and hop, which a large polaron's model doesn't describe.", "Each band within 0.12 eV of an edge is calculated out to 0.4 Å⁻¹ from it, and interpolated smoothly between the calculated directions. The conductivity mass is from the carriers' mean squared speed in those bands, by Boltzmann's weights. Their kT is set to two fifths of the phonons' energy, so that a parabolic band's current would be carried at that energy.", "For the coupling and the range of masses, a band is taken as a parabola in each direction, which understates α and the polaron's mass where it flattens further out. Where it doesn't reach the phonons' energy, the parabola is fitted where it comes nearest to that, and is rough. In the coupling, a split-off band counts by its Boltzmann factor at 300 K, or is left out if it's over 0.04 eV away and flat in some direction. A polaron's mass is the conductivity mass times the factor that Feynman's whole solution gives for the ellipsoid that best fits its band.", "The stiffness against its softest strain is too small, or too uncertain, to tell whether the structure is mechanically stable."]}, "run_times": {"this_property": ["r²SCAN DFPT Γ-point phonons, permittivity and Born charges with their ground state (14 atoms, 75 k-points, further k-points of its own for the field's response): 26 s on 16 vCPUs (AMD EPYC).", "r²SCAN single point with band energies, 2 runs (14 atoms, 75 k-points, bands at 56 k-points): 19 to 20 s each on 4 vCPUs (AMD EPYC).", "r²SCAN single point with band energies (14 atoms, 75 k-points, bands at 169 k-points): 43 s on 4 vCPUs (Intel Xeon).", "Together these used 12 vCPU-minutes."]}}